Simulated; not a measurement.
{"formula": "LiCuF3", "space_group": "Cc", "property": "electric field gradients and quadrupole couplings", "method": {"name": "r²SCAN+U (U = 3 eV on Cu)", "program": "dft", "known_error": "In our tests on 74 crystals, none a known magnet or with a U, 83 quadrupole couplings lay typically 10% from the measured ones, but small ones can be far off, and in four salts with nearly degenerate d orbitals Fe's Mössbauer splittings were mostly 1.6 to 3 times too large."}, "notes": ["The gradients are for atoms at rest. Vzz is the tensor's principal value of largest size. A coupling is the size of eQVzz/h, for the isotope's tabulated quadrupole moment Q (Stone, IAEA, INDC(NDS)-0833, 2021). A site's number counts its element's sites in the structure's order.", "The gradients are those of the magnetic state, whose order, uneven filling of the orbitals or slight distortion can give a site a gradient or an asymmetry that the structure's symmetry forbids. Where it makes a site's atoms differ, the largest is given. An NQR line leaves out the hyperfine field of that order, which would split it.", "The remaining notes are on the crystal's structure and ground state.", "In our tests on five chlorides and bromides, the gap in r²SCAN with a U was up to 1.5 eV too narrow. We have tested no fluoride, whose gap may be several eV too narrow.", "r²SCAN+U can choose the wrong magnetic order, or give one to a crystal that really has none.", "With a U, an order of the d orbitals can distort a crystal far more than it really does."], "caution": "The crystal's structure or ground state is in some doubt; see the notes after the results.", "structure": {"cell": {"a": 8.855, "b": 5.028, "c": 5.718, "beta": 125.73}, "sites": [["Li", "4a", 0, 0.239, 0], ["Cu", "4a", 0.1977, 0.2533, 0.6106], ["F", "4a", 0.1061, 0.0371, 0.8473], ["F", "4a", 0.2599, 0.4211, 0.3102], ["F", "4a", 0.4462, 0.0929, 0.8394]], "relaxed_in": "r²SCAN+U (U = 3 eV on Cu)", "starting_structure": "a calculated one from the Alexandria database"}, "values": {"sites": {"Li": {"Vzz_1e21_V_per_m2": 0.068, "asymmetry": 0.61, "isotope": "7Li", "quadrupole_coupling_size_MHz": 0.066, "highest_NQR_line_MHz": 0.035}, "Cu": {"Vzz_1e21_V_per_m2": -23.2, "asymmetry": 0.59, "Vzz_axis": "at 87° to its shortest bond (to F)", "isotope": "63Cu", "quadrupole_coupling_size_MHz": 124, "highest_NQR_line_MHz": 65.3}, "F1": {"Vzz_1e21_V_per_m2": 8.69, "asymmetry": 0.41}, "F2": {"Vzz_1e21_V_per_m2": 8.86, "asymmetry": 0.26}, "F3": {"Vzz_1e21_V_per_m2": 9.05, "asymmetry": 0.43}}}, "ground_state": {"method": "r²SCAN+U", "program": "dft", "energy_above_hull_meV_per_atom": 14, "magnetic_order": "antiferromagnetic"}, "notes_on_the_results": {"notes": ["By Löwdin's projections, Cu's d orbitals hold 9.16 electrons, and dxy + dx²−y² − (dxz + dyz)/2 − dz² is −0.74, with z along the axis of Vzz. These counts move charge from anions to cations, so they compare only between sites with like neighbours, and to about 0.03 electron. A positive imbalance makes Vzz more positive, but uneven p orbitals, which aren't counted, often outweigh it.", "The remaining notes are on the crystal's structure and ground state.", "The crystal's relaxation began in space group R3c with 10 atoms in the primitive cell, and didn't keep that symmetry.", "The electrons with a U may settle in several states, and this is the lowest that a search found in this cell."]}, "run_times": {"this_property": ["r²SCAN+U single point with electric field gradients (20 atoms, 192 k-points, spin-polarised): 30 s on 16 vCPUs (AMD EPYC).", "r²SCAN+U single point (20 atoms, 192 k-points, spin-polarised): 82 s on 16 vCPUs (Intel Xeon).", "Together these used 30 vCPU-minutes."]}}